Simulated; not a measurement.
{"material": "amorphous La₀.₇Al₀.₃O₀.₉₁N₀.₃₉ on monolayer MoTe₂", "family": "amorphous insulators on monolayer channels", "design": {"channel": "MoTe2", "host": "La", "guest": "Al", "share": 0.3, "nitrogen": 0.3}, "what": "one cell of amorphous La₀.₇Al₀.₃O₀.₉₁N₀.₃₉", "formula": "Al13La30N17O39", "method": "Quenched from the melt with the learned potential PET-MAD, which also gave the vibrations, and relaxed with its cell in r²SCAN (our DFT code). The gap with vibrations is from one snapshot, so its difference from the gap at rest is noisy. A gap is at Γ. It passes over one filled level for every 20 anions, and up to as many empty ones that are spread over fewer than ten atoms. The optical permittivity is from r²SCAN in VASP.", "check_against_measurements": {"summary": "This method failed its check, against 20 barriers for holes by photoemission on MoS₂ and WS₂ of one or more layers. A change of insulator was 1.31 eV off (root mean square), where 0.5 was allowed and predicting no change gives 1.28. The values were 1.0 eV off, and the worst, one each of TiO₂ and ZnO, 2.5 eV. Three changes of channel on silica were 0.95 eV off, against 0.57. Six conduction edges by internal photoemission were from 0.4 eV too low to 1.4 eV too high. These figures are from before hydrogen was tethered to the anions in the melt. The channel's gap, which the barrier for electrons subtracts, is unchecked, as are the density, the permittivity and the bonds.", "properties": {}}, "caveats": ["By our own rule, a cell is partly crystallised if its cations' strongest Bragg peak is over half a perfect crystal's. Glassy ones have 0.15 to 0.4 of it, and some lie between.", "The hybrid's gaps of these glasses can miss those of real films by about 2 eV either way. Silica's is 9.9 eV against a measured 8.9 (Afanas'ev and Stesmans, 2000)."], "quench_ps": 13.8, "partly_crystallised": false, "density_g_cm3": 5.396, "optical_permittivity_zz": 4.501, "gap_ev": {"r2scan": 2.459, "hse06": 3.206, "dielectric_dependent_pbe0": 3.725, "dielectric_dependent_pbe0_with_vibrations": 3.485}, "cations": {"Al": {"anions_around": 4.0, "median_bond_angstrom": 1.818}, "La": {"anions_around": 5.967, "median_bond_angstrom": 2.486}}, "largest_force_left_ev_angstrom": 0.022, "structure_from_learned_potential": {"lattice_angstrom": [[11.828, 0.0, 0.0], [0.0, 11.828, 0.0], [0.0, 0.0, 11.828]], "sites_fractional": [["La", 0.6036, 0.4099, 0.6496], ["La", 0.3704, 0.4562, 0.9128], ["O", 0.7672, 0.989, 0.6466], ["Al", 0.923, 0.0601, 0.8752], ["Al", 0.8329, 0.4102, 0.4648], ["O", 0.9442, 0.6513, 0.2411], ["La", 0.1112, 0.8932, 0.969], ["Al", 0.3096, 0.737, 0.9077], ["O", 0.8777, 0.445, 0.0889], ["O", 0.9079, 0.4067, 0.3282], ["La", 0.2209, 0.1899, 0.9647], ["N", 0.4065, 0.5501, 0.1043], ["La", 0.6208, 0.2107, 0.853], ["Al", 0.4056, 0.2249, 0.6944], ["N", 0.1834, 0.9211, 0.6003], ["O", 0.0443, 0.8477, 0.4111], ["O", 0.8015, 0.9095, 0.3382], ["La", 0.8887, 0.8698, 0.5448], ["O", 0.1402, 0.2944, 0.8048], ["N", 0.2955, 0.1776, 0.5951], ["Al", 0.9728, 0.3929, 0.1887], ["La", 0.3116, 0.9772, 0.2407], ["La", 0.5226, 0.7029, 0.7244], ["N", 0.5569, 0.2153, 0.6457], ["O", 0.3824, 0.1464, 0.8248], ["N", 0.7897, 0.09, 0.1446], ["N", 0.3935, 0.8003, 0.0222], ["O", 0.9911, 0.9421, 0.8153], ["La", 0.4461, 0.9631, 0.9178], ["O", 0.3112, 0.3136, 0.068], ["La", 0.9263, 0.5623, 0.6718], ["N", 0.6257, 0.68, 0.3415], ["Al", 0.9443, 0.1253, 0.1272], ["O", 0.5306, 0.3689, 0.2242], ["Al", 0.535, 0.4588, 0.1057], ["La", 0.2038, 0.3846, 0.6266], ["La", 0.7723, 0.5613, 0.2601], ["La", 0.954, 0.3249, 0.8757], ["O", 0.6726, 0.8688, 0.0414], ["La", 0.8082, 0.184, 0.6117], ["O", 0.1572, 0.8643, 0.1645], ["N", 0.8121, 0.5639, 0.4861], ["La", 0.4895, 0.1966, 0.1404], ["La", 0.2977, 0.3953, 0.2497], ["Al", 0.6833, 0.654, 0.4869], ["La", 0.2711, 0.688, 0.1602], ["O", 0.9449, 0.79, 0.01], ["O", 0.7709, 0.1344, 0.4075], ["O", 0.5563, 0.9903, 0.5081], ["O", 0.1803, 0.6921, 0.9764], ["O", 0.3878, 0.2282, 0.345], ["N", 0.0187, 0.1027, 0.9912], ["N", 0.5529, 0.375, 0.9671], ["N", 0.5341, 0.9027, 0.7366], ["O", 0.5184, 0.0455, 0.2687], ["O", 0.3815, 0.7618, 0.5702], ["La", 0.5487, 0.7294, 0.1138], ["Al", 0.6352, 0.9274, 0.623], ["O", 0.5664, 0.5876, 0.5593], ["O", 0.7016, 0.3418, 0.4906], ["La", 0.0735, 0.5502, 0.3912], ["O", 0.6826, 0.7961, 0.5498], ["N", 0.1112, 0.5634, 0.5878], ["N", 0.1818, 0.3336, 0.4231], ["La", 0.6066, 0.8858, 0.3492], ["La", 0.8108, 0.8175, 0.8596], ["La", 0.9667, 0.8456, 0.2305], ["O", 0.9323, 0.3337, 0.5471], ["O", 0.3937, 0.3764, 0.7175], ["La", 0.024, 0.2108, 0.3862], ["O", 0.7811, 0.0293, 0.9044], ["O", 0.9679, 0.0526, 0.2638], ["O", 0.2622, 0.5815, 0.3369], ["O", 0.9348, 0.1588, 0.7627], ["N", 0.3529, 0.6325, 0.8045], ["O", 0.5814, 0.0865, 0.0045], ["O", 0.0011, 0.0579, 0.5315], ["Al", 0.2731, 0.1982, 0.4401], ["La", 0.206, 0.7314, 0.6652], ["O", 0.2616, 0.8658, 0.8324], ["N", 0.2005, 0.0695, 0.3829], ["La", 0.7345, 0.4944, 0.9289], ["N", 0.9406, 0.5183, 0.867], ["La", 0.0101, 0.6002, 0.0298], ["O", 0.4123, 0.798, 0.2801], ["La", 0.1137, 0.0784, 0.6947], ["Al", 0.7104, 0.0142, 0.0388], ["La", 0.5697, 0.1874, 0.4326], ["Al", 0.1197, 0.9664, 0.4661], ["N", 0.755, 0.343, 0.7808], ["O", 0.3319, 0.0666, 0.0669], ["O", 0.9054, 0.7507, 0.6947], ["O", 0.6516, 0.5574, 0.1034], ["Al", 0.8161, 0.0536, 0.2928], ["O", 0.6876, 0.6588, 0.836], ["O", 0.0058, 0.2524, 0.1782], ["La", 0.4287, 0.65, 0.4182], ["La", 0.3791, 0.9681, 0.6092], ["O", 0.1002, 0.4734, 0.185]]}, "structure_after_r2scan": {"lattice_angstrom": [[11.473, -0.02, -0.012], [-0.02, 12.039, 0.086], [-0.012, 0.086, 11.988]], "sites_fractional": [["La", 0.5957, 0.4049, 0.6406], ["La", 0.3372, 0.4575, 0.8855], ["O", 0.7757, 0.9844, 0.6519], ["Al", 0.9274, 0.0699, 0.8835], ["Al", 0.8391, 0.409, 0.4701], ["O", 0.918, 0.6541, 0.2378], ["La", 0.1203, 0.8953, 0.9782], ["Al", 0.3062, 0.7325, 0.8973], ["O", 0.8683, 0.4413, 0.0881], ["O", 0.9036, 0.4093, 0.3317], ["La", 0.23, 0.1986, 0.9893], ["N", 0.3619, 0.5107, 0.082], ["La", 0.6071, 0.2162, 0.8598], ["Al", 0.3994, 0.2196, 0.6934], ["N", 0.1805, 0.9128, 0.5898], ["O", 0.0429, 0.8499, 0.4002], ["O", 0.8022, 0.9235, 0.3429], ["La", 0.8915, 0.8743, 0.5308], ["O", 0.1594, 0.3423, 0.8546], ["N", 0.2873, 0.1583, 0.6044], ["Al", 0.9646, 0.3971, 0.1933], ["La", 0.308, 0.9932, 0.2254], ["La", 0.5163, 0.7079, 0.7206], ["N", 0.5575, 0.2059, 0.6506], ["O", 0.382, 0.1655, 0.8356], ["N", 0.7776, 0.1177, 0.1517], ["N", 0.4158, 0.7885, 0.994], ["O", 0.9961, 0.953, 0.8252], ["La", 0.429, 0.9693, 0.8946], ["O", 0.3333, 0.2187, 0.1482], ["La", 0.9248, 0.5637, 0.67], ["N", 0.6279, 0.6822, 0.3548], ["Al", 0.9421, 0.1407, 0.1286], ["O", 0.5282, 0.3886, 0.2223], ["Al", 0.5118, 0.4592, 0.0916], ["La", 0.1822, 0.3821, 0.6096], ["La", 0.7426, 0.5501, 0.2653], ["La", 0.963, 0.3338, 0.8862], ["O", 0.694, 0.8882, 0.1123], ["La", 0.8127, 0.1869, 0.6244], ["O", 0.1528, 0.8461, 0.1674], ["N", 0.8127, 0.5581, 0.4928], ["La", 0.5431, 0.2062, 0.1591], ["La", 0.3059, 0.3853, 0.2573], ["Al", 0.6869, 0.6541, 0.4973], ["La", 0.2947, 0.6877, 0.1512], ["O", 0.9351, 0.7892, 0.0049], ["O", 0.7984, 0.1485, 0.408], ["O", 0.5789, 0.9736, 0.4925], ["O", 0.1812, 0.6947, 0.9783], ["O", 0.4125, 0.2444, 0.3885], ["N", 0.0169, 0.1238, 0.9956], ["N", 0.5499, 0.3662, 0.971], ["N", 0.5246, 0.9039, 0.7218], ["O", 0.5062, 0.0503, 0.2688], ["O", 0.3749, 0.7581, 0.5707], ["La", 0.5989, 0.7399, 0.0356], ["Al", 0.6417, 0.9203, 0.6188], ["O", 0.5645, 0.5895, 0.5679], ["O", 0.7059, 0.3375, 0.495], ["La", 0.0661, 0.5715, 0.3741], ["O", 0.698, 0.782, 0.5775], ["N", 0.1067, 0.5615, 0.573], ["N", 0.1858, 0.3209, 0.4278], ["La", 0.6036, 0.8816, 0.3094], ["La", 0.8373, 0.825, 0.8343], ["La", 0.9512, 0.845, 0.2203], ["O", 0.9433, 0.3336, 0.553], ["O", 0.3851, 0.3702, 0.6986], ["La", 0.0213, 0.2096, 0.386], ["O", 0.7866, 0.0211, 0.9184], ["O", 0.9714, 0.0543, 0.2515], ["O", 0.2687, 0.5797, 0.3265], ["O", 0.9439, 0.1679, 0.7709], ["N", 0.3393, 0.6289, 0.7937], ["O", 0.5736, 0.0742, 0.006], ["O", 0.0069, 0.0539, 0.5252], ["Al", 0.2814, 0.1931, 0.4508], ["La", 0.1886, 0.7295, 0.6623], ["O", 0.2542, 0.8592, 0.8263], ["N", 0.2184, 0.0651, 0.3839], ["La", 0.7306, 0.4893, 0.9273], ["N", 0.9361, 0.5266, 0.8684], ["La", 0.0045, 0.6052, 0.0334], ["O", 0.4027, 0.8109, 0.2871], ["La", 0.1235, 0.0573, 0.6942], ["Al", 0.7133, 0.0218, 0.0507], ["La", 0.5815, 0.1741, 0.4507], ["Al", 0.1223, 0.9656, 0.4563], ["N", 0.7462, 0.3502, 0.7789], ["O", 0.2735, 0.0192, 0.0206], ["O", 0.9453, 0.7541, 0.6862], ["O", 0.6296, 0.5603, 0.0963], ["Al", 0.8197, 0.0631, 0.2939], ["O", 0.6785, 0.6805, 0.8647], ["O", 0.0084, 0.2612, 0.1844], ["La", 0.4254, 0.658, 0.4194], ["La", 0.381, 0.9553, 0.5704], ["O", 0.0901, 0.4819, 0.1908]]}, "run_times": ["r²SCAN and HSE06 on the channel in our DFT code, 2 runs (3 to 12 atoms): 17 to 235 s each on 16 vCPUs (AMD EPYC, Intel Xeon).", "melt, quench and vibrations of the glass with PET-MAD, 6 runs (99 atoms): 1,739 to 2,345 s each on 4 vCPUs (AMD EPYC).", "r²SCAN relaxation of the glass in our DFT code, 6 runs (99 atoms): 188 to 431 s each on 16 vCPUs (AMD EPYC).", "levels of the glass in our DFT code, once with HSE06 and twice with dielectric-dependent PBE0, 6 runs (99 atoms): 230 to 363 s each on 16 vCPUs (AMD EPYC).", "melt and quench of the film with PET-MAD, 16 runs (150 atoms): 1,892 to 2,724 s each on 4 vCPUs (AMD EPYC).", "relaxation of the sheet on the film with PET-MAD and D3, 16 runs (186 atoms): 389 to 907 s each on 4 vCPUs (AMD EPYC).", "r²SCAN+rVV10 relaxation of the stack in our DFT code, 16 runs (186 atoms): 154 to 288 s each on 16 vCPUs (AMD EPYC, Intel Xeon)."]}